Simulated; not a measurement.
{"formula": "SrLa5F17", "space_group": "P1", "property": "band gap", "method": {"name": "HSE06, without phonons or spin–orbit coupling, but for the values that name the coupling", "program": "dft"}, "caution": "The crystal's structure or ground state is in some doubt; see the notes after the results.", "values": {"band_gap_eV": 8.88, "gap_type": "direct", "valence_top_at": "Γ", "conduction_bottom_at": "Γ", "least_direct_gap_eV": 8.88, "band_gap_with_spin_orbit_eV": 8.8}, "structure": {"cell": {"a": 7.118, "b": 7.215, "c": 7.342, "alpha": 89.28, "beta": 89.6, "gamma": 60.61}, "sites": [["Sr", "1a", 0.0011, 0.009, -0.0025], ["La", "1a", 0.3438, 0.3278, 0.0323], ["La", "1a", 0.3442, 0.0101, 0.5267], ["La", "1a", 0.6478, 0.3584, 0.5311], ["La", "1a", 0.6794, 0.6729, 0.0323], ["La", "1a", 0.9943, 0.6639, 0.5312], ["F", "1a", 0.0257, 1.0074, 0.6452], ["F", "1a", 0.0276, 0.6378, 0.2016], ["F", "1a", 0.2601, 1.0301, 0.2131], ["F", "1a", 0.299, 0.3774, 0.6947], ["F", "1a", 0.3167, 0.6861, 0.4738], ["F", "1a", 0.3693, 0.3096, 0.3607], ["F", "1a", 0.3497, 0.6587, 0.9999], ["F", "1a", 0.383, 0.0038, 0.8597], ["F", "1a", 0.6571, 0.646, 0.6958], ["F", "1a", 0.6643, 0.0032, 0.1074], ["F", "1a", 0.7062, 0.3468, 0.2072], ["F", "1a", 0.6618, 0.2883, 0.8516], ["F", "1a", 0.6568, 0.7094, 0.3614], ["F", "1a", 0.6809, 0.009, 0.5483], ["F", "1a", 0.9437, 0.7316, 0.8485], ["F", "1a", 0.9955, 0.3384, 0.4886], ["F", "1a", 1.0035, 0.3519, -0.0401]], "relaxed_in": "r²SCAN", "starting_structure": "a calculated one from the Materials Project"}, "ground_state": {"method": "r²SCAN", "program": "dft", "energy_above_hull_meV_per_atom": 28, "band_gap_eV": 6.97, "magnetic_order": "none"}, "notes_on_the_results": {"notes": ["The gap with spin–orbit coupling is HSE06's, less the 0.08 eV that the coupling takes from the gap in r²SCAN on this structure.", "The remaining notes are on the crystal's structure and ground state.", "The crystal's relaxation moved far from the starting structure."], "on_the_method": {"known_error": "In our tests on 19 halides to which it gave over 6 eV, HSE06 was 2 eV narrower than the measured gap on average."}}, "run_times": {"this_property": ["HSE06 single point with band energies (23 atoms, 3×3×3 k-mesh, bands at 9 k-points): 75 s on 16 vCPUs (AMD EPYC).", "r²SCAN+SOC single point with band energies (23 atoms, 48 k-points, with a search for the band edges over many further k-points): 3.1 min on 16 vCPUs (Intel Xeon).", "Together these used 70 vCPU-minutes.", "Of these, the runs added for a study of the band edges with spin–orbit coupling (methods run: r²SCAN+SOC) used 50 vCPU-minutes.", "A calculation may also rest on runs that weren't added for it."]}}